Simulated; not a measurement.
{"formula": "AcMn2PaO8", "space_group": "I-4", "property": "orbital make-up of the electronic states", "method": {"name": "r²SCAN+U (U = 1.7 eV on Mn), with Löwdin's projections of the states", "program": "our DFT code", "known_error": "In our tests on eleven compounds of Cr to Ni, VASP's U, which acts on other orbitals than our DFT code's, gave the d states 1 to 9 points more of the valence edge, in one made the lowest empty state another band's, and moved the d states' centre up by up to 0.4 eV and the anion's p down by up to 0.6 in the five where those were compared, while another choice of orbitals often changes a share by 10 to 60% of itself."}, "notes": ["Our DFT code projects the states on free atoms' orbitals, made orthogonal by Löwdin's method, and our own script averages over energy, so counts and shares are approximate.", "A shell's centre is the mean energy of the middle 80% of its filled states, over all its element's atoms, and its marks are the means around their 10% and 90% points. Its count includes its share of the bonds, so a formally empty shell has one too.", "What a shell has below the lowest energy that is counted, as in the 2s bands of N, O and F, is left out, so its count can be short.", "Energies are from the valence-band top, and states are counted down to −12 eV. A shell may have gaps between its marks, so its centre is a mean and needn't be a level. Weight in a distant band can pull a mark far out, and the centre too.", "The U lowers the filled states of the shell that it acts on and raises the empty ones, so these figures depend on its size.", "In reality the 5f states of Pa are much changed by spin–orbit coupling and by correlation, which are left out, so their figures are only a rough guide.", "The shares of the highest filled and the lowest empty state are means over any states that are degenerate with them. Those within 0.3 eV can differ, since a flatter band nearby can outweigh that state.", "The rest of the states lies in shells that aren't named, such as most elements' outer s, or in no orbital, as between the atoms. Most metals' empty p shells aren't projected on, so their neighbours' counts and shares take in part of that weight.", "The d shells of Ac and Pa are wide enough to take in part of the neighbours' states, so their weight in the filled states can be too high.", "The f shell of Ac is empty in the free atom, so its count is mixed in from other states, and its weight in the filled states depends much on the projection.", "The remaining notes are on the crystal's structure and ground state.", "Few compounds of Pa have been made, so a missing competing phase is likelier than usual.", "In our tests on oxides, the gap in r²SCAN with a U missed measured ones by 0.5 eV on average, and was about as often too wide as too narrow.", "With spin–orbit coupling a gap in r²SCAN+U is usually too narrow, so it needn't be nearer the real one than the gap without.", "r²SCAN+U can choose the wrong magnetic order, or give one to a crystal that really has none."], "caution": "The crystal's structure or ground state is in some doubt; see the notes after the results.", "structure": {"cell": {"a": 5.223, "c": 11.815}, "sites": [["Mn", "2a", 0, 0, 0], ["Mn", "2c", 0, 0.5, 0.25], ["Ac", "2b", 0, 0, 0.5], ["Pa", "2d", 0, 0.5, 0.75], ["O", "8g", 0.1305, 0.2427, 0.9238], ["O", "8g", 0.1762, 0.7873, 0.3101]], "relaxed_in": "r²SCAN+U (U = 1.7 eV on Mn)", "starting_structure": "a calculated one from the Alexandria database"}, "values": {"filled_shells": {"Mn 3d": {"electrons_per_atom": 4.8, "centre_eV": -3.83, "lower_mark_eV": -5.8, "upper_mark_eV": -0.7}, "Ac 6d": {"electrons_per_atom": 1.0, "centre_eV": -3.45, "lower_mark_eV": -5.1, "upper_mark_eV": -1.2}, "Ac 5f": {"electrons_per_atom": 0.4, "centre_eV": -2.86, "lower_mark_eV": -4.8, "upper_mark_eV": -0.9}, "Pa 6d": {"electrons_per_atom": 1.5, "centre_eV": -3.69, "lower_mark_eV": -5.2, "upper_mark_eV": -1.4}, "Pa 5f": {"electrons_per_atom": 1.4, "centre_eV": -2.18, "lower_mark_eV": -4.1, "upper_mark_eV": -0.5}, "O 2p": {"electrons_per_atom": 4.7, "centre_eV": -2.81, "lower_mark_eV": -4.9, "upper_mark_eV": -0.8}}, "shares_within_0.3_eV_of_the_valence_band_top_percent": {"O 2p": 60, "Mn 3d": 27, "Pa 5f": 6, "Pa 6d": 1, "Ac 6d": 1, "Ac 5f": 1, "the rest": 5}, "shares_within_0.3_eV_of_the_conduction_band_bottom_percent": {"Mn 3d": 49, "O 2p": 35, "Pa 5f": 6, "Ac 6d": 2, "Pa 6d": 2, "Ac 5f": 1, "the rest": 6}, "shares_of_the_highest_filled_state_percent": {"O 2p": 58, "Mn 3d": 28, "Pa 5f": 6, "Pa 6d": 1, "Ac 6d": 1, "the rest": 6}, "shares_of_the_lowest_empty_state_percent": {"Mn 3d": 51, "O 2p": 32, "Pa 5f": 5, "Pa 6d": 3, "Ac 6d": 2, "Ac 5f": 2, "the rest": 6}}, "ground_state": {"method": "r²SCAN+U", "program": "our DFT code", "energy_above_hull_meV_per_atom": 203, "magnetic_order": "antiferromagnetic"}, "notes_on_the_results": {"notes": ["The remaining notes are on the crystal's structure and ground state.", "The electrons with a U may settle in several states, and this is the lowest that a search found in this cell."]}, "run_times": {"this_property": ["Our DFT code, r²SCAN+U single point with density of states (24 atoms, 4×4×4 k-mesh, 648-point k-mesh for the density of states, spin-polarised): 7.5 min on 16 vCPUs (Intel Xeon)."]}}